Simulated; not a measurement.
{"formula": "C6H5FN2O", "space_group": "P2_1/c", "property": "band gap", "method": {"name": "HSE06, without phonons or spin–orbit coupling, but for the values that name the coupling", "program": "dft", "known_error": ""}, "structure": {"cell": {"a": 7.747, "b": 8.455, "c": 8.88, "beta": 89.44}, "sites": [["C", "4e", 0.008, 0.2319, 0.3242], ["C", "4e", 0.1458, 0.2492, 0.4333], ["C", "4e", 0.2057, 0.1045, 0.9836], ["C", "4e", 0.3373, 0.122, 0.5834], ["C", "4e", 0.3384, 0.1007, 0.0872], ["C", "4e", 0.4092, 0.241, 0.1397], ["H", "4e", 0.0422, 0.6137, 0.1972], ["H", "4e", 0.1487, -0.0036, 0.9419], ["H", "4e", 0.1874, 0.5755, 0.9003], ["H", "4e", 0.3859, -0.0115, 0.1286], ["H", "4e", 0.5139, 0.2449, 0.2191], ["O", "4e", 0.172, 0.6787, 0.8475], ["N", "4e", 0.0437, 0.6457, 0.7468], ["N", "4e", 0.2136, 0.1124, 0.4844], ["F", "4e", 0.3967, 0.5183, 0.1323]], "relaxed_in": "r²SCAN+rVV10", "starting_structure": "a measured one from the Crystallography Open Database"}, "values": {"band_gap_eV": 3.73, "gap_type": "direct", "valence_top_at": "Γ", "conduction_bottom_at": "Γ", "least_direct_gap_eV": 3.73, "band_gap_with_spin_orbit_eV": 3.73}, "ground_state": {"method": "r²SCAN+rVV10", "program": "dft", "energy_above_hull_meV_per_atom": 389, "band_gap_eV": 2.9, "magnetic_order": "none"}, "notes_on_the_results": {"notes": ["Spin–orbit coupling doesn't change the gap in r²SCAN on this structure, and so is taken not to change HSE06's.", "The remaining notes are on the crystal's structure and ground state.", "Its volume ends 8% smaller than in the measured structure from which it began. The calculation leaves out thermal and zero-point expansion."]}, "run_times": {"this_property": ["HSE06 single point with band energies (60 atoms, 3×3×3 k-mesh, bands at 7 k-points): 31 s on 32 vCPUs (Intel Xeon).", "r²SCAN single point, 2 runs (60 atoms): 5 s (3×3×3 k-mesh) and 14 s (72 k-points) on 16 vCPUs.", "r²SCAN single point with band energies, 2 runs (60 atoms, 3×3×3 k-mesh): 5 s (bands at 5 k-points) and 10 s (bands at 50 k-points) on 16 vCPUs (AMD EPYC).", "r²SCAN+SOC single point with band energies (60 atoms, 3×3×3 k-mesh, with a search for the band edges over many further k-points): 19 s on 16 vCPUs (AMD EPYC).", "Together these used 31 vCPU-minutes.", "Of these, the runs added for a study of the band edges with spin–orbit coupling (methods run: r²SCAN, r²SCAN+SOC) used 14 vCPU-minutes.", "A calculation may also rest on runs that weren't added for it."]}}